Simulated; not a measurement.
{"formula": "TlPrMo2O8", "space_group": "P4/nnc", "property": "lattice thermal conductivity", "of": {"temperature_K": 300}, "method": {"name": "the phonons' Boltzmann equation with three-phonon, four-phonon and isotope scattering, and wave-like tunnelling between branches, on forces from r²SCAN", "program": "Our DFT code, phono3py 4.13 and FourPhonon 1.3, with our own scripts for the force constants", "known_error": "In our test of r²SCAN near 300 K on 7 crystals with such strongly damped phonons, it was typically a factor of 1.4 from the measured value, and mostly too low."}, "notes": ["The crystal is taken as perfectly ordered, and any mixing of its elements on one kind of site, as in a solid solution, would usually lower the conductivity, and greatly if their masses differ widely.", "The conductivity is a mean over directions, for the perfect lattice as it is at 0 K, whether or not that survives to this temperature.", "The force constants were fitted to the forces in 58 randomly displaced supercells, with Born charges found by perturbation theory in our DFT code with r²SCAN.", "The strongest bonds set the cubic forces' share, which says little of a loosely held atom.", "The carriers' medians are weighted by the heat that each mode carries, and that of the free path needn't be the product of the other two. These medians follow whichever modes still carry the heat, so more scattering can raise them.", "Branches are counted from the lowest at each wavevector.", "The phonons' mesh has 245 wavevectors, and a listed mode's share of the heat is that of all its equivalent wavevectors together. The modes nearest Γ also stand for the longer waves that the mesh misses, so their shares, and those of the lowest frequencies, depend on the mesh. The four-phonon rates are sampled at random, so the lifetime and share of a mode that is scattered mostly that way can be far off.", "Tunnelling between branches is in the conductivity, and is left out of the shares of the heat and of the medians.", "The 4f levels of Pr, which scatter phonons and hold heat in a real crystal, are left out.", "Wavevectors q are in the reciprocal axes of the conventional cell.", "The vibrations are calculated without spin–orbit coupling, which can shift them with such heavy atoms.", "Our tests of these vibrations against measurement had no crystal with a partly filled 4f shell in the core.", "The remaining notes are on the crystal's structure and ground state.", "Pr is calculated as trivalent, with its 4f electrons held in the core, so their moment and levels are left out. Its PAW file is pslibrary's, regenerated with an added f projector that was set by agreement with VASP.", "Pr's filled 4f level can really lie above the anions' bands, and narrow the gap greatly.", "The gap in r²SCAN is usually too narrow, unless a real 4f level lies inside it.", "The ground state's values with spin–orbit coupling are our DFT code's without it, plus the changes that VASP finds in r²SCAN, since our DFT code can't add it with our PAW files that hold 4f electrons in the core."], "caution": "Some of these results are doubtful; see the notes after them.", "structure": {"origin_choice": 2, "cell": {"a": 6.312, "c": 9.633}, "sites": [["Tl", "2a", 0.25, 0.25, 0.25], ["Pr", "2b", 0.25, 0.25, 0.75], ["Mo", "4d", 0.25, 0.75, 0], ["O", "16k", 0.0585, 0.6329, 0.1102]], "relaxed_in": "r²SCAN", "starting_structure": "a calculated one from the Materials Project"}, "values": {"conductivity_W_per_m_K": 1.1, "conductivity_by_axis_W_per_m_K": {"a": 1.1, "b": 1.1, "c": 1.3}, "isotopically_pure_conductivity_W_per_m_K": 1.2, "conductivity_in_100_nm_grains_W_per_m_K": 1.1, "conductivity_by_axis_within_one_100_nm_grain_W_per_m_K": {"a": 1.0, "b": 1.0, "c": 1.2}, "frequency_below_which_heat_is_carried_in_100_nm_grains_cm-1": {"50%": 93, "90%": 319}, "percent_of_heat_by_the_lowest_three_branches_in_100_nm_grains": 23, "lattice_thermal_diffusivity_mm2_per_s": 0.57, "isochoric_heat_capacity_MJ_per_m3_K": 2.0, "heat_carriers": {"median_free_path_nm": 2.7, "median_speed_km_per_s": 1.5, "median_lifetime_ps": 1.7, "percent_of_heat_capacity_that_carries_half_the_heat": 4.7}, "frequency_below_which_heat_is_carried_cm-1": {"50%": 82, "90%": 309}, "percent_of_heat_by_frequency_cm-1": {"0 to 50": 35, "50 to 100": 24, "100 to 150": 20, "150 to 200": 8, "200 to 250": 2, "250 to 300": 1, "300 to 350": 5, "350 to 400": 3, "over 400": 3}, "percent_of_heat_by_branch": {"1": 15, "2": 10, "3": 5, "4": 1, "5": 1, "6": 0, "7 to 72": 68}, "modes_that_carry_the_most_heat": [{"branch": 1, "at": "q = (1/7, 0, 0)", "equivalent_wavevectors": 4, "frequency_cm-1": 15, "speed_km_per_s": 1.8, "lifetime_ps": 48, "percent_of_heat": 6.7}, {"branch": 2, "at": "q = (1/7, 0, 0)", "equivalent_wavevectors": 4, "frequency_cm-1": 18, "speed_km_per_s": 2.2, "lifetime_ps": 14, "percent_of_heat": 3.1}, {"branch": 1, "at": "q = (1/7, 0, 1/5)", "equivalent_wavevectors": 8, "frequency_cm-1": 18, "speed_km_per_s": 1.5, "lifetime_ps": 17, "percent_of_heat": 2.8}, {"branch": 3, "at": "q = (0, 0, 1/5)", "equivalent_wavevectors": 2, "frequency_cm-1": 27, "speed_km_per_s": 3.3, "lifetime_ps": 13, "percent_of_heat": 2.6}, {"branch": 2, "at": "q = (1/7, 0, 1/5)", "equivalent_wavevectors": 8, "frequency_cm-1": 22, "speed_km_per_s": 1.7, "lifetime_ps": 12, "percent_of_heat": 2.5}, {"branch": 3, "at": "q = (1/7, 0, 0)", "equivalent_wavevectors": 4, "frequency_cm-1": 25, "speed_km_per_s": 2.8, "lifetime_ps": 5.5, "percent_of_heat": 1.8}, {"branch": 1, "at": "q = (0, 0, 1/5)", "equivalent_wavevectors": 2, "frequency_cm-1": 17, "speed_km_per_s": 2.2, "lifetime_ps": 19, "percent_of_heat": 1.8}, {"branch": 2, "at": "q = (0, 0, 1/5)", "equivalent_wavevectors": 2, "frequency_cm-1": 17, "speed_km_per_s": 2.2, "lifetime_ps": 19, "percent_of_heat": 1.8}], "heat_capacity_weighted_anharmonic_linewidth_percent_of_frequency": 4.3, "cubic_forces_at_classical_thermal_displacements_percent_of_harmonic": 14, "four_phonon_percent_of_heat_carrying_phonons_scattering": 17, "tunnelling_percent_of_conductivity": 31}, "ground_state": {"method": "r²SCAN", "program": "our DFT code", "energy_above_hull_meV_per_atom": 0, "magnetic_order_without_4f_moments": "none"}, "notes_on_the_results": {"notes": ["The conductivity would be 17% higher without four-phonon scattering, and unchanged in the relaxation-time approximation.", "Our own correction for the longest sound waves, which phono3py's mesh samples poorly, gives 7% of the conductivity.", "The grains' walls are taken to scatter every phonon. The conductivity in grains includes 0.36 W/(m K) of tunnelling, which was calculated again with the walls' scattering added to the modes' widths. The values by axis within one grain include tunnelling.", "Tunnelling isn't calculated again for the mean values without four-phonon scattering and with one isotope of each element, but is held at 0.36 W/(m K).", "By the fitted force constants, the lowest optical mode at Γ is 32 cm⁻¹, moving the atoms mostly perpendicular to c, with 99% of its kinetic energy on Tl; and the lowest mode of the waves that double the cell, at M, is 29 cm⁻¹, moving the atoms mostly along c, with 85% of its kinetic energy on Tl. Under 40 cm⁻¹ the fit can be off by tens of cm⁻¹, and can hide a weak instability. A mode can be low because its atoms are heavy, so these shares needn't show which atom is held most loosely.", "At 300 K its phonons are strongly damped. Heat then also shifts their frequencies, which is left out, and can change the value by a third or more.", "A separate calculation of its harmonic spectrum, by frozen waves, found no imaginary mode at its own wavevectors."]}, "run_times": {"this_property": ["Drawing of randomly displaced supercells: 2 s on 4 vCPUs (AMD EPYC).", "Our DFT code, r²SCAN single point, 62 runs: from 10 s (96 atoms, 2 k-points) to 45 s (120 atoms, 6 k-points) on 16 vCPUs (AMD EPYC), summing to 19 min.", "Our DFT code, r²SCAN DFPT permittivity and Born charges with their ground state (24 atoms, 36 k-points): 86 s on 16 vCPUs (AMD EPYC).", "phono3py and FourPhonon, phonon Boltzmann transport with three-phonon scattering and randomly sampled four-phonon processes, after a fit of force constants to given forces (24 atoms, 245 three-phonon q-points): 3.1 min on 16 vCPUs (AMD EPYC).", "Together these used 6.3 vCPU-hours."]}}